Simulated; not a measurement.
{"property": "core-level binding energies and their shifts (XPS)", "surface": "Ru(0001), with a quarter layer of O in hcp hollows (2×2)", "species": "H2S (hydrogen sulfide), adsorbed whole. Its S is bonded to 1 Ru of the surface.", "structure_from": "r²SCAN+rVV10 in our DFT code relaxed it, after a search with a learned potential. It's the lowest structure found in which the adsorbate stays whole, and its reactions, which may lead lower, weren't searched for. In that functional it lies at -1.41 eV from the clean slab and the free adsorbate.", "series": ["Core levels after adsorption of the hydrides of Si, P, S and Cl on Ru(0001), with a quarter layer of O in hcp hollows (2×2), changing the element", "Core levels after adsorption of the hydrides of group 16 on Ru(0001), with a quarter layer of O in hcp hollows (2×2), changing the element", "Core levels after adsorption of H2S and the thiols, RSH, on Ru(0001), with a quarter layer of O in hcp hollows (2×2), changing the group R", "Core levels after adsorption of H2S on metals with adsorbed O, changing the metal, with its usual cover of O", "Core levels after adsorption of H2S on the metals, nitrides and oxides that meet in selective deposition, changing the surface", "Core levels after adsorption of H2S on Ru(0001), changing how the surface is ended"], "slab": "The slab was cut from the bulk crystal, with 4 atomic layers. The lowest 2 are held at the bulk's places. Here its cell has 64 Ru, 4 O, S and 2 H in all, on 1.01 nm², which makes 0.99 of the added species per nm².", "definition": "A binding energy is the energy that takes one electron out of that atom's core shell, with the other electrons relaxed and the nuclei held, as in the main line of an X-ray photoelectron spectrum (XPS). It counts from the Fermi level. For a shift from a gas, the clean face's work function is added. A shift is this line less the other, so that a positive one is a higher binding energy. Its initial-state part is the change in the depth of the shell's Kohn–Sham level without a hole, and its final-state part is the rest, which is negative where the hole is better screened. Satellites, multiplets and vibrations are left out.", "method": "Plane-wave PAW DFT in VASP 6.6.1, in r²SCAN, RPBE and PBEsol, all on that one structure, with a cutoff of 450 eV, real-space projectors, Gaussian smearing of 0.15 eV, a shifted 3×3 mesh, and the Coulomb kernel cut off across the vacuum. The PAW files are Ru, O, S_GW and H. Each energy is the difference of two self-consistent total energies, with and without the hole (ΔSCF). The hole is spherical and has no spin, and the rest of the core is frozen. The runs have no spin. The electron goes to the Fermi level. Our own classical correction, for a charge and its mirror image with the calculated dipole, takes out the repulsion of the hole's periodic images. Charges are Bader's, from critic2, and count the hole's own. They're only a rough guide to a shift, since a hole makes its atom's basin swell, and the border between two atoms of one element moves easily. So a species' gain of Bader electrons overstates what the hole draws from the slab, most of all where its atom is bonded to the surface. A bond here is a distance within about 0.4 Å of the sum of two covalent radii.", "scale": "The calculation gives only differences, so each functional is made to match one measured line of each element, which no shift depends on: S 2p3/2 at 170.2 eV in H2S gas (as given by Jolly, 1980); Ru 3d5/2 at 280 eV from the Fermi level in ruthenium (as given by the X-Ray Data Booklet).", "known_errors": "Our lab check was on faces of metals, clean and with atoms or small molecules. r²SCAN missed 19 measured shifts of the substrate's own top atoms by 0.07 eV on average, or 20% of their mean size (RPBE by 0.06 eV and PBEsol by 0.06 eV), and by 0.1 at most, and had the right sign in 15 of the 15 of 0.2 eV or more. It missed 34 binding energies by 0.20 eV on average, or 0.05% (RPBE by 0.26 eV and PBEsol by 0.27 eV), and by 0.7 at most. In a change of those from one species or surface to another it missed by 0.29 eV, or 23% of the changes' mean size. That met our own marks. On the molecules by which we chose the PAW files, r²SCAN's shifts differed on average from those of all-electron PySCF, whose whole core relaxes, by 0.29 eV for S (6%; 6 molecules; 0.05 eV in the final-state part alone) and 0.34 eV for Ru (5%; 3 molecules; 0.07 eV in the final-state part alone). In tests on Al, Cu or Ru, a line moved by 0.02 eV on average and 0.07 at most with the holes twice as far apart, at the same coverage (6 holes, in PBEsol); by 0.01 eV on average and 0.02 at most with a finer k-mesh (6 holes, in PBEsol); by 0.04 eV on average and 0.14 at most with a cutoff of 600 eV and exact projectors (6 holes, in r²SCAN). At the top of a tall species the holes' distance moved one by 0.11 eV. No thicker slab of a metal was tested. No shift of a surface species from a free molecule was checked against measurements, and such a one also has the error of the face's vacuum level. The lines are for this coverage, and include the field of the species in the other cells. In three PBEsol tests outside metals, a quarter of the coverage moved a line by 0.14 to 0.37 eV, or 14 to 27% of the species' change to the vacuum level. A line also depends on its structure: bonds 0.02 Å shorter moved one molecule's Hf 4f by 0.22 eV.", "substrate": {"about": "Its own lines are of a hole in a supercell of 96 atoms of the bulk crystal, at the slab's calculated lattice. The scales' crystals have lattices of their own, so even a pure metal's line can differ a little from the one that sets its scale.", "binding_energy_eV": {"Ru 3d5/2": {"r²SCAN": 279.99, "RPBE": 280.0, "PBEsol": 279.99}}, "clean_face's_work_function_eV": {"r²SCAN": 5.21, "RPBE": 5.02, "PBEsol": 5.3}, "work_function_with_the_species_in_r²SCAN_eV": 4.66}, "lines": [{"line": "S 2p3/2", "atom": "S1", "which_is": "S in H2S, bonded to 2 H, and to Ru of the surface", "atoms_like_it_with_itself": 1, "bond_lengths_ang": {"H": [1.36, 1.36], "surface Ru": [2.39]}, "height_over_the_clean_face's_outermost_heavy_atom_ang": 1.2, "binding_energy_eV": {"r²SCAN": 163.76, "RPBE": 163.76, "PBEsol": 163.69}, "shifts": [{"from": "free H2S's S bonded to 2 H", "eV": {"r²SCAN": -1.23, "RPBE": -1.42, "PBEsol": -1.2}, "initial-state_part_in_r²SCAN_eV": 2.11, "final-state_part_in_r²SCAN_eV": -3.34}], "in_r²SCAN": {"bader_charge_without_and_with_the_hole_e": [0.06, -0.14], "species'_gain_of_bader_electrons_with_the_hole": 0.63, "correction_for_the_hole's_images_already_included_eV": -0.02}}, {"line": "Ru 3d5/2", "atom": "Ru2", "which_is": "surface Ru bonded to 9 Ru, and to S of the species", "atoms_like_it_with_itself": 1, "bond_lengths_ang": {"Ru": "2.59 to 2.72", "species S": [2.39]}, "height_over_the_clean_face's_outermost_heavy_atom_ang": -1.2, "binding_energy_eV": {"r²SCAN": 279.64, "RPBE": 279.68, "PBEsol": 279.69}, "shifts": [{"from": "the substrate's own line", "eV": {"r²SCAN": -0.35, "RPBE": -0.32, "PBEsol": -0.31}, "initial-state_part_in_r²SCAN_eV": -0.37, "final-state_part_in_r²SCAN_eV": 0.02}], "in_r²SCAN": {"bader_charge_without_and_with_the_hole_e": [0.04, -0.26], "correction_for_the_hole's_images_already_included_eV": 0.0}}], "agreement_of_the_functionals": {"shifts_whose_sign_they_agree_on": 2, "shifts_whose_sign_they_disagree_on": 0, "their_mean_span": "0.13 eV, or 17% of the shifts' mean size"}, "clean_face's_top_atoms'_binding_energies_in_r²SCAN_eV": ["Ru bonded to O and 9 Ru, 1.1 Å deep: 280.10", "Ru bonded to 9 Ru, 1.2 Å deep: 279.49", "Ru bonded to 12 Ru, 3.2 Å deep: 280.20"], "structure": {"about": "In Å, with z along the outward normal. The atoms with lines are numbered, and the rest of the species and the slab's nearest atoms follow.", "cell_ang": [[10.788, 0.0, 0.0], [-5.394, 9.343, 0.0], [0.0, 0.0, 20.0]], "atoms": ["S1 0.00 0.00 0.00", "Ru2 0.07 0.04 -2.39", "H 1.24 -0.41 0.36", "H 0.25 1.28 0.36", "O 0.08 3.15 -1.20", "O 2.77 -1.52 -1.20", "Ru 0.07 -1.55 -4.44", "Ru 1.44 0.83 -4.44", "Ru -1.31 0.83 -4.44", "Ru 1.51 2.34 -2.36", "Ru 1.35 -2.35 -2.35", "Ru -1.36 2.34 -2.35", "Ru 2.78 0.13 -2.36", "Ru -1.20 -2.36 -2.35", "Ru -2.64 0.13 -2.35", "O -2.63 -1.52 -1.22"]}, "run_times": ["the ground state of a slab in VASP, in PBEsol and then RPBE and then r²SCAN (71 atoms): 1,871 s on 16 vCPUs (AMD EPYC).", "a core hole of a slab in VASP, in PBEsol and then RPBE and then r²SCAN, 2 runs (71 atoms): 1,127 to 1,899 s each on 16 vCPUs (AMD EPYC)."]}